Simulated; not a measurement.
{"conductor": "Mo (bcc)", "boundary": "Σ11 (332)[1-10] symmetric tilt boundary", "disorientation_deg": 50.5, "guest": "Al", "series": ["The resistance that guests add to the Σ11 (332)[1-10] symmetric tilt boundary of Mo (bcc)", "The resistance that Al adds to conductors' grain boundaries"], "method": "Landauer transmission at zero bias between two semi-infinite perfect crystals, from plane-wave PAW DFT in our DFT code, in r²SCAN, PBEsol and LAK (the meta-GGA of Lebeda, Aschebrock and Kümmel), all on one structure. The junction's potential comes from a slab of 72 atoms, with about 15 Å or more of each crystal, k-points that span 38 Å or more, a Gaussian smearing of 0.1 eV and no search for lower electronic states. Each crystal's potential comes from a bulk run of its own. The plane waves fade out smoothly around 450 eV in r²SCAN, 300 eV in PBEsol and 570 eV in LAK. The conductance per area, G, is averaged over the electrons' energies at 300 K, with the atoms at rest, and is summed over 1,233 inequivalent k-points in r²SCAN, which the program refined. With G₁ and G₂ the perfect crystals' ballistic conductances, the specific resistance is 1/G − (1/G₁ + 1/G₂)/2, a formula that takes the arriving electrons' directions to be randomised. 1 fΩ m² is 10⁻¹⁵ Ω m². Those sizes and methods are of the cell with 4.3 guests per nm². The clean boundary has the same cutoffs, in its own repeat.", "structure_found_by": "The clean boundary is flat, ordered and at 0 K. 5,443 trials on interatomic potentials, ranked by the learned potential PET-MAD, proposed its forms. r²SCAN relaxed the best in a periodic bicrystal, whose boundaries are about 13 Å apart, and this is the lowest that ended soundly, or the simplest that ties with it. It was then set between two perfect crystals at r²SCAN's lattice, which were held at the offset of that bicrystal's grains, and r²SCAN relaxed the 19 Å between them again, in a slab with about 7 Å or more of each. At 1.07 guests per nm², a learned potential proposed the guest's sites, r²SCAN relaxed 6 of them, and the lowest sound one was taken. Each denser cell starts from that site in a smaller repeat, with no new search, so it needn't be the lowest form at its coverage, and whether it would form wasn't calculated. Every cell was relaxed as a bicrystal with guests at one of its two boundaries, whose grains could part and slide, and then between perfect crystals as the clean one was. The guests are an ordered array, and not a random one. The dilute guest had no moment over 0.1 μB, so no cell has spin.", "tests": "On 15 ordered grain boundaries in 11 conductors, 25 Å of each crystal in the slab changed the resistance by at most 0.5%. Relaxing a region about 10 Å thicker around each of those boundaries changed its resistance by at most 2%. As a second code, SIESTA with TBtrans repeated 200 of our smaller ordered boundaries in PBEsol, on the same structures and by the same formula. Of those, 95 had a guest, and 183 were drawn at random. It gave no result on 2 more. Our DFT code's whole resistance differed from SIESTA's by a median 1.3%, and by at most 20%. In seven null tests, in which the guest was the host's own atom in a shaken supercell, the resistance came within 1.5% of the clean boundary's, and our margin for a real change is twice that. Without the refined run, what the guests add in the main method moved by a median 0.2% of the clean boundary's resistance, and by at most 3%, in 51 cells of 19 cases. A null test at copper's coherent twin was then 3.6% off, so without that run the margin is 7% at a boundary that reflects under a tenth.", "lab_check": "We found no usable measurement of what a known amount of an impurity adds to a boundary's resistance. On elemental metals' clean boundaries this method missed its lab check, as in earlier studies, since real polycrystals resisted up to several times as much.", "the_dilute_site": {"about": "In r²SCAN, PBEsol and RPBE, on r²SCAN's structures, scaled to each method's lattice, at a fixed length and at 0 K. A negative energy favours the boundary over the guest's lowest site in the bulk. In 20 tests, twice the area moved such an energy by about 0.04 eV on average (3 to 6% of the mean size), and by 0.2 eV at most. The lab check above isn't of these energies.", "sort": "in place of Mo", "distance_from_the_boundary's_plane_A": 0.65, "segregation_energy_eV": {"r²SCAN": -0.19, "PBEsol": -0.07, "RPBE": -0.12}}, "by_coverage": [{"guests_per_nm2": 1.07, "guests'_spacing_along_their_rows_and_between_those_A": [10.3, 9.0], "doubts": ["Some of these results are doubtful; see the notes after them."], "results": {"r²SCAN": {"specific_resistance_fOhm_m2": 0.876, "conductance_per_fOhm_m2": 0.586, "perfect_crystal's_ballistic_conductance_per_fOhm_m2": 1.2, "percent_of_channels_reflected": 51.3, "program's_estimate_of_the_k_sum's_error_in_the_conductance_percent": 0.8}, "PBEsol": {"specific_resistance_fOhm_m2": 0.851, "conductance_per_fOhm_m2": 0.605, "perfect_crystal's_ballistic_conductance_per_fOhm_m2": 1.25, "percent_of_channels_reflected": 51.5, "program's_estimate_of_the_k_sum's_error_in_the_conductance_percent": 0.9}, "LAK": {"specific_resistance_fOhm_m2": 0.909, "conductance_per_fOhm_m2": 0.5641, "perfect_crystal's_ballistic_conductance_per_fOhm_m2": 1.16, "percent_of_channels_reflected": 51.3, "program's_estimate_of_the_k_sum's_error_in_the_conductance_percent": 0.9}}, "clean_boundary's_specific_resistance_fOhm_m2": {"r²SCAN": 0.914, "PBEsol": 0.885, "LAK": 0.957}, "added_resistance_fOhm_m2": {"r²SCAN": -0.038, "PBEsol": -0.034, "LAK": -0.048}, "added_as_percent_of_the_clean": {"r²SCAN": -4, "PBEsol": -4, "LAK": -5}, "agreement": "All 3 methods with a value have it lower the resistance, by 4% to 5%.", "in_r²SCAN": {"guest's_neighbours_within_1.25_times_its_shortest_bonds_A": {"Mo": [2.55, 2.58, 2.67, 2.73, 2.73, 2.8, 2.92, 2.93, 2.93, 2.95, 2.97, 3.12]}, "widening_over_the_clean_boundary_A": -0.02, "grains'_slide_from_the_start_A": 0.05, "largest_change_in_a_distance_under_3.5_A_from_the_start_A": 0.03, "guest's_Bader_charge_e": 1.05}, "notes_on_the_results": {"doubts": ["In r²SCAN and PBEsol and LAK this cell or the clean one lacks the second, refined self-consistent run, so their difference is less sure.", "In the transmission's longer slab r²SCAN leaves a force of 0.13 eV/Å on a relaxed atom."]}}, {"guests_per_nm2": 4.3, "guests'_spacing_along_their_rows_and_between_those_A": [4.5, 5.2], "doubts": ["Some of these results are doubtful; see the notes after them."], "results": {"r²SCAN": {"specific_resistance_fOhm_m2": 0.877, "conductance_per_fOhm_m2": 0.5858, "perfect_crystal's_ballistic_conductance_per_fOhm_m2": 1.2, "percent_of_channels_reflected": 51.4, "program's_estimate_of_the_k_sum's_error_in_the_conductance_percent": 0.7}, "PBEsol": {"specific_resistance_fOhm_m2": 0.841, "conductance_per_fOhm_m2": 0.6084, "perfect_crystal's_ballistic_conductance_per_fOhm_m2": 1.25, "percent_of_channels_reflected": 51.2, "program's_estimate_of_the_k_sum's_error_in_the_conductance_percent": 0.8}, "LAK": {"specific_resistance_fOhm_m2": 0.925, "conductance_per_fOhm_m2": 0.5586, "perfect_crystal's_ballistic_conductance_per_fOhm_m2": 1.16, "percent_of_channels_reflected": 51.7, "program's_estimate_of_the_k_sum's_error_in_the_conductance_percent": 0.7}}, "clean_boundary's_specific_resistance_fOhm_m2": {"r²SCAN": 0.914, "PBEsol": 0.885, "LAK": 0.957}, "added_resistance_fOhm_m2": {"r²SCAN": -0.037, "PBEsol": -0.044, "LAK": -0.032}, "added_as_percent_of_the_clean": {"r²SCAN": -4, "PBEsol": -5, "LAK": -3}, "agreement": "All 3 methods with a value have it lower the resistance, by 3% to 5%.", "in_r²SCAN": {"guest's_neighbours_within_1.25_times_its_shortest_bonds_A": {"Mo": [2.53, 2.53, 2.67, 2.67, 2.7, 2.7, 2.86, 2.86, 2.95, 2.95, 3.08, 3.09]}, "widening_over_the_clean_boundary_A": -0.1, "grains'_slide_from_the_start_A": 0.26, "largest_change_in_a_distance_under_3.5_A_from_the_start_A": 0.31, "guest's_Bader_charge_e": 1.21}, "notes_on_the_results": {"doubts": ["In r²SCAN and PBEsol and LAK this cell or the clean one lacks the second, refined self-consistent run, so their difference is less sure.", "In the transmission's longer slab r²SCAN leaves a force of 0.15 eV/Å on a relaxed atom."]}}], "the_boundary": {"about": "In r²SCAN, for the clean boundary in the periodic bicrystal. A bond joins atoms within 3.8 Å. An atom is disturbed if its neighbours lie, as a root mean square, over a tenth of the shortest bond from their places in either grain.", "lattice_constants_A": [3.151, 3.151, 3.151], "energy_J_m2": 1.934, "excess_volume_A3_per_A2": 0.22, "repeat's_area_A2": 23.3, "the_boundary's_plane_is": "a glide plane", "disturbed_atoms_per_nm2": 25.8, "net_bonds_missing_per_nm2": 0.0, "shortest_distances_A": {"bicrystal": {"Mo–Mo": 2.53}, "bulk": {"Mo–Mo": 2.73}}}, "structure_at_4.3_guests_per_nm2": {"guest's_place_among_the_atoms_between_counted_from_0": 13, "repeat_in_the_plane_A": [[4.4559, 0.0, 0.0], [0.0, 5.225, 0.0]], "lower_crystal": {"fills_the_heights_below_A": 3.472, "vectors_A": [[-4.4559, 0.0, 0.0], [0.0, -5.225, 0.0], [2.2279, -1.425, 0.6717]], "atoms_A": [["Mo", 2.206, 3.913, 6.495]]}, "atoms_between_A": [["Mo", 2.207, 4.382, 3.809], ["Mo", 4.434, 2.965, 4.483], ["Mo", 2.206, 1.54, 5.161], ["Mo", 4.435, 0.111, 5.824], ["Mo", 2.207, 3.911, 6.498], ["Mo", 4.433, 2.493, 7.159], ["Mo", 2.208, 1.06, 7.855], ["Mo", 4.436, 4.869, 8.492], ["Mo", 2.2, 3.429, 9.182], ["Mo", 4.435, 2.003, 9.785], ["Mo", 2.216, 0.591, 10.644], ["Mo", 4.426, 4.329, 11.035], ["Mo", 2.276, 2.987, 12.259], ["Al", 0.048, 1.507, 12.265], ["Mo", 0.125, 4.331, 13.507], ["Mo", 2.337, 0.587, 13.881], ["Mo", 0.117, 2.0, 14.749], ["Mo", 2.352, 3.422, 15.343], ["Mo", 0.115, 4.866, 16.039], ["Mo", 2.344, 1.054, 16.675], ["Mo", 0.119, 2.489, 17.367], ["Mo", 2.345, 3.905, 18.035], ["Mo", 0.117, 0.11, 18.709], ["Mo", 2.346, 1.541, 19.368], ["Mo", 0.118, 2.96, 20.06], ["Mo", 2.346, 4.384, 20.725], ["Mo", 0.118, 0.587, 21.384], ["Mo", 2.346, 2.0, 22.065]], "upper_crystal": {"fills_the_heights_above_A": 22.4, "vectors_A": [[4.4559, 0.0, 0.0], [0.0, 5.225, 0.0], [-2.2279, 1.425, 0.6717]], "atoms_A": [["Mo", 2.346, 1.532, 19.377]]}}, "run_times": ["r²SCAN relaxation between two leads, in our DFT code, 2 runs (48 atoms): 47 to 257 s each on 16 vCPUs (AMD EPYC, Intel Xeon).", "r²SCAN relaxation of a bicrystal and its third vector, in our DFT code, 2 runs (152 atoms): 144 to 496 s each on 32 vCPUs (AMD EPYC 9755, Intel Xeon).", "r²SCAN relaxation between two leads, in our DFT code (192 atoms): 436 s on 32 vCPUs (AMD EPYC).", "r²SCAN transmission in our DFT code (288 atoms): 27,179 s on 32 vCPUs (Intel Xeon).", "PBEsol transmission in our DFT code (288 atoms): 10,036 s on 32 vCPUs (Intel Xeon).", "LAK transmission in our DFT code, in which at least one calculation stopped for want of memory: 967 s on 32 vCPUs (AMD EPYC 9755).", "LAK transmission in our DFT code (288 atoms): 628 s on one H100.", "r²SCAN transmission in our DFT code, 2 runs (72 atoms): 1,141 to 2,241 s each on 16 vCPUs (Intel Xeon 6975P-C).", "PBEsol transmission in our DFT code, 2 runs (72 atoms): 1,554 to 2,521 s each on 16 vCPUs (Intel Xeon).", "LAK transmission in our DFT code, 2 runs (72 atoms): 717 to 1,597 s each on 16 vCPUs (AMD EPYC).", "r²SCAN relaxation of a bicrystal and its third vector, in our DFT code, 2 runs (38 atoms): 36 to 55 s each on 16 vCPUs (AMD EPYC, AMD EPYC 9R45)."]}